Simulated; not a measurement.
{"formula": "CaRhGa", "space_group": "P4/nmm", "property": "optical response and colour of a metal", "method": {"name": "r²SCAN", "program": "dft", "known_error": "In our tests on 21 metals, its reflectance near 633 nm missed the measured one by 4 percentage points in the median, but by 19 to 28 in copper, TiN and AuAl₂, and in an earlier test by 38 in VN."}, "notes": ["The spectrum is that of independent particles, without local fields or spin–orbit coupling. The free electrons' damping isn't calculated, but taken as 0.1 eV. The transitions between bands are smeared by 0.1 eV, and their lifetimes, which would smooth peaks and dips, are left out.", "A reflectance is a flat surface's at normal incidence, and the colour is that of its mirror reflection in daylight. They and ε are means over polarisations. The film is free-standing and has that mean ε, and the sunlight is AM1.5G. The sphere is far smaller than the wavelength, and a value for a range is a mean over photon energy. The dip is the lowest clear local minimum from 390 to 750 nm, and its place is only rough.", "The lowest plasmon is taken as the first energy at which ε₁ rises through zero with an ε₂ under 2, or under 5 if that zero is sharp. The strongest peak of energy loss can lie far higher. Over 8 eV ε₁ often grazes zero, so the plasmon can be many eV wide, and another zero could have counted. Its energy hasn't been tested against measurement."], "values": {"unscreened_plasma_energy_of_free_electrons_eV": 2.34, "least_unscreened_plasma_energy_over_polarisations_eV": 1.23, "polarisation_of_plasmon_and_onset": "across c", "lowest_plasmon_eV": 12.0, "interband_onset_eV": null, "reflectance_percent": {"450 nm": 43, "550 nm": 53, "633 nm": 55, "650 nm": 55}, "permittivity_at_633_nm": {"ε1": -1.8, "ε2": 16}, "dip_in_reflectance": {"wavelength_nm": 410, "reflectance_percent": 43}, "interband_ε2": {"0.5 eV": 16, "0.75 eV": 31, "1 eV": 59, "1.25 eV": 32, "1.5 eV": 23, "2 eV": 16, "3 eV": 9.3, "5 eV": 5.2}, "plasmonic_quality_−ε1/ε2_at_633_nm": 0.11, "colour_CIELAB": {"L*": 78, "a*": -1, "b*": 9, "C*": 9}, "sunlight_absorbed_by_an_opaque_piece_percent": 44, "daylight_through_a_10_nm_film_percent": 31, "width_of_hyperbolic_range_eV": 0.0, "absorption_of_a_small_sphere_in_water_um2_per_um3": {"400 to 700 nm": 22, "700 to 1350 nm": 5.3}, "mean_interband_ε2_from_800_to_2500_nm": 34}, "structure": {"origin_choice": 2, "cell": {"a": 4.312, "c": 6.791}, "sites": [["Ca", "2c", 0.25, 0.25, 0.3092], ["Rh", "2a", 0.75, 0.25, 0], ["Ga", "2c", 0.25, 0.25, 0.812]], "relaxed_in": "r²SCAN", "starting_structure": "a calculated one from the Alexandria database"}, "ground_state": {"method": "r²SCAN", "program": "dft", "energy_above_hull_meV_per_atom": 0, "magnetic_order": "none"}, "notes_on_the_results": {"notes": ["The free electrons' plasma energy is 2.34 eV (2.7 across c and 1.2 along c). The plasmon is given for light polarised across c, where the crystal conducts best. That polarisation's ε₁ first rises through zero at 0.46 eV, but with an ε₂ of 28 that is too damped to count as a plasmon. The lowest zero that is sharp, or has little loss, is the plasmon at 12.00 eV.", "Up to 8 eV, the mean ε₂ of the transitions between bands has a local peak of 59 at 1.0 eV. For light polarised across c, the ε₂ of the transitions between bands is already over 1 at 0.3 eV, the lowest energy that is looked at, so no onset is given. A clear window, in which it stays under 1 just above the plasmon, is looked for only where the plasmon lies under 5 eV.", "At 633 nm, by axis, ε is 0.69 + 19i across c and −6.7 + 10i along c. Depending on the polarisation, it reflects 52% across c and 60% along c, a contrast of 8 points.", "Between 0.5 and 5 eV, a small sphere of it in water absorbs with its most prominent peak at 4.13 eV, where its cross-section for each volume is 92 μm² per μm³ and ε is −2.7 + 3.4i for the polarisation that absorbs most. The sphere's plasmon needs ε₁ near −3.5 and a small ε₂.", "From 2.49 eV to 4.72 eV, ε₁ is negative for one polarisation and positive for another, and that is the widest of several such stretches. But to count as hyperbolic it has to be larger in size than ε₂ in both, and no such range is 0.05 eV wide. Within that stretch it comes nearest at 3.25 eV, where ε is −5.2 + 9.8i across c and 4.1 + 8.0i along c."]}, "run_times": {"this_property": ["r²SCAN single point with independent-particle optics (6 atoms, 490 k-points, 245-point k-mesh for the optics, 99 bands, k·p interpolation between the k-points): 44 s on 4 vCPUs (AMD EPYC)."]}}